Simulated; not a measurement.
{"formula": "Sr2Co5B4", "space_group": "Fmmm", "property": "electric field gradients and quadrupole couplings", "method": {"name": "r²SCAN", "program": "dft", "known_error": "In our tests on 74 crystals, none a known magnet or with a U, 83 quadrupole couplings lay typically 10% from the measured ones, but small ones can be far off, and in four salts with nearly degenerate d orbitals Fe's Mössbauer splittings were mostly 1.6 to 3 times too large."}, "notes": ["The gradients are for atoms at rest. Vzz is the tensor's principal value of largest size. A coupling is the size of eQVzz/h, for the isotope's tabulated quadrupole moment Q (Stone, IAEA, INDC(NDS)-0833, 2021). A site's number counts its element's sites in the structure's order.", "The gradients are those of the magnetic state, whose order, uneven filling of the orbitals or slight distortion can give a site a gradient or an asymmetry that the structure's symmetry forbids. Where it makes a site's atoms differ, the largest is given. An NQR line leaves out the hyperfine field of that order, which would split it.", "The remaining notes are on the crystal's structure and ground state.", "r²SCAN puts the magnetic metals Cr, Fe and Co too low in energy beside many of their compounds, so one that has been made can seem unstable, most of all where that element is among its competing phases."], "caution": "Some of these results are doubtful; see the notes after them.", "structure": {"cell": {"a": 5.18, "b": 9.679, "c": 10.495}, "sites": [["Sr", "8i", 0, 0, 0.3541], ["Co", "4a", 0, 0, 0], ["Co", "8e", 0.25, 0.25, 0], ["Co", "8f", 0.25, 0.25, 0.25], ["B", "16m", 0, 0.1674, 0.1258]], "relaxed_in": "r²SCAN", "starting_structure": "a calculated one from the Alexandria database"}, "values": {"sites": {"Sr": {"Vzz_1e21_V_per_m2": 11.2, "asymmetry": 0.99, "isotope": "87Sr", "quadrupole_coupling_size_MHz": 82.9, "highest_NQR_line_MHz": 12.7}, "Co1": {"Vzz_1e21_V_per_m2": -5.3, "asymmetry": 0.29, "isotope": "59Co", "quadrupole_coupling_size_MHz": 53.8, "highest_NQR_line_MHz": 11.4}, "Co2": {"Vzz_1e21_V_per_m2": 3.15, "asymmetry": 0.09, "isotope": "59Co", "quadrupole_coupling_size_MHz": 32.0, "highest_NQR_line_MHz": 6.86}, "Co3": {"Vzz_1e21_V_per_m2": 0.21, "asymmetry": 0.97, "isotope": "59Co", "quadrupole_coupling_size_MHz": 2.14, "highest_NQR_line_MHz": 0.412}, "B": {"Vzz_1e21_V_per_m2": 0.51, "asymmetry": 0.03, "Vzz_axis": "at 85° to its shortest bond (to Co)", "isotope": "11B", "quadrupole_coupling_size_MHz": 0.503, "highest_NQR_line_MHz": 0.252}}}, "ground_state": {"method": "r²SCAN", "program": "dft", "energy_above_hull_meV_per_atom": 112, "magnetic_order": "ferrimagnetic", "kind_of_order_is_decided_in_this_method": false}, "notes_on_the_results": {"notes": ["Among the atoms of B, Vzz lies along 2 different directions.", "By Löwdin's projections, B's p orbital along the axis of Vzz holds 0.85 electrons, and the two across it 0.90 each on average. These counts move charge from anions to cations, so they compare only between sites with like neighbours, and to about 0.03 electron. In our tests an imbalance of under 0.2 electron followed the gradient poorly.", "At Sr, Co1, Co2 and Co3, a coarser mesh of k-points may change the gradient by up to a quarter, or by 0.04 × 10²¹ V/m² where it is small.", "Where the asymmetry is near 1, Vzz's sign and axis say little.", "The remaining notes are on the crystal's structure and ground state.", "The magnetic order is undecided, since the lowest states are too close to rank with confidence. DFT often gives a metal weak moments that the real one lacks, so this one's may not be real."]}, "run_times": {"this_property": ["r²SCAN single point with electric field gradients, 2 runs (11 atoms, spin-polarised): 42 s (768 k-points) and 3.0 min (1,536 k-points) on 16 vCPUs.", "r²SCAN single point (11 atoms, 768 k-points, spin-polarised): 50 s on 16 vCPUs (AMD EPYC).", "Together these used 72 vCPU-minutes."]}}